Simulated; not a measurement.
{"formula": "SnTe2S6", "space_group": "C2/m", "property": "relaxed structure and formation energy", "method": {"name": "r²SCAN+rVV10", "program": "our DFT code", "known_error": "On layered crystals in our tests, it missed measured formation enthalpies by 0.08 eV per atom and volumes by 1.9% on average. Its competing phases and elements may have used any of our builds. Put on one zero, their energies agreed within 0.13 meV per atom in nine of ten, but about one magnetic run in fifty ended in another state."}, "notes": ["The values with spin–orbit coupling rest on a further run, with no atom moved. All the others leave it out. In our tests on six compounds, our DFT code and VASP differed by 0.01 eV per atom on average in the coupling's effect on the formation energy.", "The hull is built from a list of measured and predicted phases of these elements, in the same method. Most of those were relaxed by a learned potential and then loosely by DFT, which in a few left the potential's cell as it was.", "A label such as S1 counts that element's sites, in the structure's order.", "The formation energy is relative to grey Sn, trigonal Te and orthorhombic S₈.", "Our list of phases has no other structure of this formula, so none was compared.", "Without spin–orbit coupling, a narrow gap in r²SCAN+rVV10 of a compound of Sb, Te, Hg or Tl can be too wide as well as too narrow."], "structure": {"cell": {"a": 16.111, "b": 3.753, "c": 7.366, "beta": 100.21}, "sites": [["Sn", "2a", 0, 0, 0], ["Te", "4i", 0.3361, 0, 0.6772], ["S", "4i", 0.1585, 0, 0.0524], ["S", "4i", 0.1547, 0, 0.5658], ["S", "4i", 0.4973, 0, 0.7528]], "relaxed_in": "r²SCAN+rVV10", "before_relaxation": {"source": "a calculated one from the Alexandria database", "space_group": "C2/m", "cell": {"a": 17.61, "b": 3.786, "c": 7.941, "beta": 108.01}, "sites": [["Sn", "2a", 0, 0, 0], ["Te", "4i", 0.3352, 0, 0.6696], ["S", "4i", 0.1528, 0, 0.0791], ["S", "4i", 0.1694, 0, 0.5693], ["S", "4i", 0.4925, 0, 0.7663]]}}, "values": {"formation_energy_eV_per_atom": -0.111, "energy_above_hull_meV_per_atom": 63, "cohesive_energy_eV_per_atom": 3.1, "band_gap_eV": 0.88, "gap_is_direct": false, "least_direct_gap_eV": 1.12, "density_g_per_cm3": 4.29, "volume_Å3_per_atom": 24.35, "magnetic_order": "none", "formation_energy_with_spin_orbit_eV_per_atom": -0.1, "band_gap_with_spin_orbit_eV": 0.81, "least_direct_gap_with_spin_orbit_eV": 1.06, "dimensions_of_bonding": 2, "is_polar": false, "nearest_neighbours_Å": {"Sn–S": 2.51, "Te–S": 2.56}, "neighbours": {"Sn": "6 S (2 at 2.51 and 4 at 2.61 Å) [SnS₆ octahedron]", "Te": "6 S at 2.56 to 2.89 Å [TeS₆ octahedron, uneven bonds, angles 87 to 96°]", "S1": "1 Sn at 2.51 Å and 2 Te at 2.73 Å", "S2": "3 Te (2 at 2.62 and 1 at 2.89 Å)", "S3": "1 Te at 2.56 Å and 2 Sn at 2.61 Å"}, "shortest_distances_of_other_pairs_Å": {"Sn–Sn": 3.75}, "lowest_mixture_of_other_formulas": [{"formula": "S", "share_of_atoms": 0.444}, {"formula": "SnS2", "space_group": "P-3m1", "share_of_atoms": 0.333, "formation_energy_eV_per_atom": -0.521, "structure_is_from": "the Materials Project"}, {"formula": "Te", "share_of_atoms": 0.222}], "energy_above_that_mixture_meV_per_atom": 63}, "notes_on_the_results": {"notes": ["DFT reaches this structure both by itself and after a learned potential has taken the relaxation's first steps. No distortion of lower symmetry was looked for, except any that an order of spins or orbitals brings, so the crystal may be unstable against one.", "Through its 6 S, Sn shares edges with 2 Sn and 4 Te. Through its 6 S, Te shares edges with 2 Sn and 4 Te.", "The strongest bonds, judged by their lengths, form layers, and the shortest contact between those is S–S at 3.57 Å.", "No moments survive from a start with parallel spins.", "The band gap is indirect, from a point near k = (0.62, 0.1, 0.34) to the zone-boundary point k = (1, 0, −0.5). At their nearest, the two edges' k-points lie 0.28 Å⁻¹ apart. The least direct gap lies at a point near k = (0.47, 0, 0.38). Here k is in the reciprocal axes of the conventional cell."]}, "run_times": {"relaxation_and_ground_state": ["The learned potential PET-MAD, first guess at the structure, which DFT may not use (9 atoms): 13 s on 4 vCPUs (AMD EPYC).", "Our DFT code, r²SCAN+rVV10 single point, 3 runs (9 atoms): from 6 s (60 k-points) to 15 s (36 k-points, spin-polarised) on 4 vCPUs (AMD EPYC), summing to 32 s.", "Our DFT code, r²SCAN+rVV10 relaxation, 3 runs (9 atoms): from 9 s (200 k-points, 2 steps) to 13 s (96 k-points, 10 steps) on 16 vCPUs (AMD EPYC), summing to 35 s.", "Our DFT code, r²SCAN+rVV10 relaxation, 2 runs (9 atoms): 12 s (24 k-points, 7 steps) and 26 s (36 k-points, 11 steps) on 4 vCPUs (AMD EPYC).", "Our DFT code, r²SCAN+rVV10 single point with band energies, 3 runs (9 atoms, 120 k-points): from 7 s (bands at 197 k-points) to 7 s (bands at 41 k-points) on 16 vCPUs (AMD EPYC), summing to 21 s.", "Our DFT code, r²SCAN+rVV10 single point with band energies, 2 runs (9 atoms, 120 k-points): 9 s (bands at 15 k-points) and 15 s (bands at 30 k-points) on 4 vCPUs (AMD EPYC).", "Our DFT code, r²SCAN+rVV10+SOC single point with band energies (9 atoms, 60 k-points, bands at 13 k-points): 8 s on 16 vCPUs (AMD EPYC).", "Together these used 24 vCPU-minutes."]}}